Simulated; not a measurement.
{"formula": "LaBiZnFeO6", "space_group": "Pc", "property": "refractive index and optical absorption", "method": {"name": "r²SCAN+U by independent particles, moved to HSE06's gap, without excitons, local fields, phonons or spin–orbit coupling", "program": "dft", "known_error": "We have no test on magnets, and in our tests on 54 other crystals with direct gaps over 1.2 eV, it missed the refractive index measured below the gap by 3% on average."}, "notes": ["HSE06 can hold up moments and open a false gap in a compound that is really a metal, as many with one d electron or a mixed valence are.", "The onsets share the error of HSE06's gap. In our tests on 44 magnetic insulators of 3d metals, HSE06 missed the measured gap, mostly an edge of absorption, by 0.7 eV on average, and was usually too wide.", "The remaining notes are on the crystal's structure and ground state.", "In our tests on oxides, the gap in r²SCAN with a U missed measured ones by 0.5 eV on average, and was about as often too wide as too narrow.", "r²SCAN+U can choose the wrong magnetic order, or give one to a crystal that really has none."], "caution": "Some of these results are doubtful; see the notes after them.", "structure": {"cell": {"a": 5.479, "b": 6.44, "c": 9.355, "beta": 124.51}, "sites": [["La", "2a", 0, 0.1461, 0], ["Bi", "2a", 0.2295, 0.3253, 0.7398], ["Zn", "2a", 0.4805, 0.1237, 0.4861], ["Fe", "2a", 0.7516, 0.2919, 0.2599], ["O", "2a", 0.0616, 0.0859, 0.3028], ["O", "2a", 0.3661, 0.3896, 0.2014], ["O", "2a", 0.4685, 0.0941, 0.6906], ["O", "2a", 0.5598, 0.2174, 0.0094], ["O", "2a", 0.8198, 0.2111, 0.4888], ["O", "2a", 0.9405, 0.4496, 0.8128]], "relaxed_in": "r²SCAN+U (U = 2.5 eV on Fe)", "starting_structure": "a calculated one from the Alexandria database"}, "values": {"refractive_index_at_long_wavelengths": 2.6, "electronic_permittivity": 6.76, "refractive_index_at_589_nm": 2.89, "refractive_index_at_589_nm_by_polarisation": {"along b": 2.58, "at 5° from a": 2.77, "nearly perpendicular to the ab plane": 3.3}, "birefringence_at_long_wavelengths": 0.209, "birefringence_at_589_nm": 0.721, "abbe_number": null, "onset_of_direct_absorption_at_1_per_μm_eV": 1.21, "onset_above_band_gap_eV": 0.2, "onset_of_direct_absorption_at_10_per_μm_eV": 1.27, "direct_absorption_at_589_nm_per_μm": 15, "efficiency_of_an_ideal_solar_cell_0.5_μm_thick_by_direct_absorption_percent": 25.0}, "ground_state": {"method": "r²SCAN+U", "program": "dft", "energy_above_hull_meV_per_atom": 136, "magnetic_order": "antiferromagnetic"}, "notes_on_the_results": {"notes": ["Every transition is moved up by 0.64 eV, which makes the least direct gap 1.21 eV, as in HSE06. The band gap in HSE06 is 1.01 eV, and without phonons nothing is absorbed between the two.", "The transition across r²SCAN+U's least direct gap is weak: its Kane energy 2|p|²/m is 0.12 eV, as a mean over polarisations. No transition at that point up to 3.0 eV higher has a mean Kane energy of 1 eV. But absorption is strong just above that gap, so the transition across the least direct gap doesn't describe the edge.", "Some polarisation reaches 1 per μm at 1.21 eV, and at 1.29 eV all of them do, a spread of 0.08 eV. The first polarisation lies nearly perpendicular to the ab plane and the last at 10° from a, 85° apart.", "Up to 8 eV, the mean ε₂, smoothed by 0.1 eV, has peaks of 6.1 at 1.4 eV, 3.2 at 2.2 eV, 4.3 at 3.0 eV and 3.5 at 5.5 eV.", "Light of 589 nm lies above the direct gap, so the index there is the real part of a complex one, which we haven't tested and which can change fast with the wavelength. The mean index rises by 0.1347 from 656 to 486 nm, for an Abbe number of 13.9, which doesn't count, since the crystal absorbs at or near those wavelengths.", "Sunlight (AM1.5G) offers 47.7 mA/cm² above the band gap of 1.01 eV, of which a film 500 nm thick on a mirror, with no reflection at its front, absorbs 38.1 by direct transitions. With only the radiative loss of a perfect absorber with that gap, a film's efficiency would be 25.0%. That is as uncertain as the absorption near the edge.", "The shift exceeds the gap that it corrects, so the strength of the absorption near the edge is uncertain. Where that absorption is strong, the index is uncertain too, even at long wavelengths. In a magnet one shift for all transitions is crude, and those within an ion's own shell, which colour many such crystals, are missing. If p, d or f levels of Bi form a band edge, spin–orbit coupling mixes them, which can brighten a weak or forbidden transition, though not one that parity forbids, and can shrink the spread between polarisations. r²SCAN+U misplaces the f levels of La, so the transitions from or to them are unreliable.", "The remaining notes are on the crystal's structure and ground state.", "The ground state's band edges weren't searched for again with spin–orbit coupling, so its gap with that may be too wide."]}, "run_times": {"this_property": ["HSE06 single point with band energies (40 atoms, 16 k-points, bands at 6 k-points, spin-polarised): 2.5 min on 32 vCPUs (AMD EPYC).", "r²SCAN+U single point with independent-particle optics (40 atoms, 168 k-points, 84-point k-mesh for the optics, 365 bands, k·p interpolation between the k-points, spin-polarised): 8.5 min on 16 vCPUs (AMD EPYC).", "r²SCAN+U single point with independent-particle optics (40 atoms, 168 k-points, 1 k-point for the optics, 119 empty bands, spin-polarised): 11 min on 16 vCPUs (AMD EPYC).", "Together these used 6.5 vCPU-hours."]}}